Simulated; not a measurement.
{"formula": "Eu5Ru2O12", "space_group": "C2/m", "property": "relaxed structure and formation energy", "method": {"name": "r²SCAN", "program": "dft", "known_error": "On oxides and halides in our tests, it missed measured formation enthalpies by 0.07 eV per atom and volumes by 1% on average. Its competing phases and elements may have used any of our builds. Put on one zero, their energies agreed within 0.13 meV per atom in nine of ten, but about one magnetic run in fifty ended in another state."}, "notes": ["A learned potential took the relaxation's first steps, and DFT finished it. No distortion of lower symmetry was looked for, except any that an order of spins or orbitals brings, so the crystal may be unstable against one.", "The hull is built from a list of measured and predicted phases of these elements, in the same method. Most of those were relaxed by a learned potential and then loosely by DFT, which in a few left the potential's cell as it was.", "In our tests the cohesive energies of 22 transition metals missed by 0.4 eV per atom on average, and a compound carries its elements' errors in proportion.", "A label such as Eu1 counts that element's sites, in the structure's order.", "The formation energy is relative to distorted bcc Eu (antiferromagnetic in r²SCAN), hcp Ru and O₂ molecules.", "Our list of phases has no other structure of this formula, so none was compared.", "r²SCAN puts Eu's filled 4f levels too high, which narrows the gap of a compound of divalent Eu or closes it, and its volume can be 5% too small. It also binds trivalent Eu too weakly, by about 0.6 eV for each Eu atom beyond its usual error, in our test against measurement.", "Its gap is called direct or indirect in the zone of the magnetic cell, which is twice as large as the crystal's primitive cell and folds its bands.", "Beside the open 4f shell of trivalent Ce, Eu or Yb, the gap in r²SCAN usually opens at the 4f levels, and was 4 to 8 times too narrow in our tests on five oxides.", "The calculation leaves out spin–orbit coupling, which is strong on Ru, and can change or remove the moments, and with them the order and any gap.", "r²SCAN can choose the wrong magnetic order, or give one to a crystal that really has none."], "caution": "Some of these results are doubtful; see the notes after them.", "structure": {"cell": {"a": 12.561, "b": 5.849, "c": 7.495, "beta": 107.53}, "sites": [["Eu", "2a", 0, 0, 0], ["Eu", "4i", 0.3061, 0, 0.1427], ["Eu", "4i", 0.3112, 0, 0.6693], ["Ru", "4h", 0, 0.2357, 0.5], ["O", "4i", 0.0006, 0, 0.6878], ["O", "4i", 0.4993, 0, 0.3248], ["O", "8j", 0.1542, 0.2503, 0.0761], ["O", "8j", 0.1605, 0.2573, 0.5797]], "relaxed_in": "r²SCAN", "before_relaxation": {"source": "a calculated one from the Open Quantum Materials Database", "space_group": "C2/m", "cell": {"a": 12.804, "b": 5.622, "c": 7.708, "beta": 107.93}, "sites": [["Eu", "2a", 0, 0, 0], ["Eu", "4i", 0.3061, 0, 0.1473], ["Eu", "4i", 0.3164, 0, 0.6685], ["Ru", "4h", 0, 0.2237, 0.5], ["O", "4i", 0.0032, 0, 0.6955], ["O", "4i", 0.4971, 0, 0.3346], ["O", "8j", 0.1524, 0.2603, 0.0752], ["O", "8j", 0.1532, 0.2373, 0.5723]]}}, "values": {"formation_energy_eV_per_atom": -2.536, "energy_above_hull_meV_per_atom": 0, "cohesive_energy_eV_per_atom": 5.57, "band_gap_eV": 0.27, "gap_is_direct": false, "least_direct_gap_eV": 0.28, "density_g_per_cm3": 7.3, "volume_Å3_per_atom": 13.82, "magnetic_order": "antiferromagnetic", "kind_of_order_is_decided_in_this_method": true, "net_moment_μB_per_formula_unit": 0.0, "dimensions_of_bonding": 3, "is_polar": false, "nearest_neighbours_Å": {"Ru–O": 1.93, "Eu–O": 2.34}, "neighbours": {"Eu1": "6 O (2 at 2.34 and 4 at 2.36 Å) [EuO₆ octahedron, angles 77 to 103°]", "Eu2 and Eu3": "7 O at 2.34 to 2.45 Å", "Ru": "6 O (2 at 1.93, 2 at 1.97 and 2 at 2.03 Å) [RuO₆ octahedron, angles 81 to 94°]", "O1": "2 Ru at 1.97 Å (89° apart) and 1 Eu at 2.34 Å", "O2": "2 Ru at 2.03 Å (99° apart) and 2 Eu at 2.37 and 2.40 Å", "O3": "4 Eu (2 at 2.34 and 2 at 2.36 Å)", "O4": "1 Ru at 1.93 Å and 3 Eu (1 at 2.35 and 2 at 2.45 Å)"}, "shortest_distances_of_other_pairs_Å": {"Ru–Ru": 2.76, "Eu–Ru": 3.38, "Eu–Eu": 3.57}, "lowest_mixture_of_other_formulas": [{"formula": "Eu3RuO7", "space_group": "Cmcm", "share_of_atoms": 0.579, "formation_energy_eV_per_atom": -2.577, "structure_is_from": "the Materials Project"}, {"formula": "Eu2Ru2O7", "space_group": "Fd-3m", "share_of_atoms": 0.289, "formation_energy_eV_per_atom": -2.158, "structure_is_from": "the Materials Project"}, {"formula": "Eu2O3", "space_group": "Ia-3", "share_of_atoms": 0.132, "formation_energy_eV_per_atom": -3.137}], "energy_above_that_mixture_meV_per_atom": -6}, "notes_on_the_results": {"notes": ["Through its 6 O, Eu1 shares edges with 2 Eu, and corners with 8 Eu (Eu–O–Eu 122 to 123°) and 4 Ru. Through its 7 O, Eu2 shares edges with 7 Eu and 2 Ru, and corners with 3 Eu. Through its 7 O, Eu3 shares edges with 6 Eu and 2 Ru, and corners with 3 Eu and 2 Ru. Through its 6 O, Ru shares edges with 4 Eu and 2 Ru, and corners with 4 Eu.", "The relaxed crystal is itself among the listed phases, one built by analogy with a form of Pr₅Ru₂O₁₂.", "Its Eu has a moment of about 6 μB, which marks it as trivalent, or nearly so. The real trivalent ion has no moment in its ground state, since its orbital moment, which is left out here, cancels its spin. r²SCAN also puts its one empty majority-spin 4f level at or just above the Fermi level, which closes any real gap or makes it far too narrow.", "In its magnetic order, a distortion strains the crystal by up to 0.7% and shifts atoms by up to 0.03 Å, which is averaged out in the structure that is given. Before that averaging, Eu3 has 7 O at 2.33 to 2.47 Å."]}, "run_times": {"relaxation_and_ground_state": ["r²SCAN single point (19 atoms, 36 k-points, spin-polarised): 30 s on 4 vCPUs (AMD EPYC).", "r²SCAN single point, 62 runs (spin-polarised): from 9 s (19 atoms, 72 k-points, light settings) to 83 s (38 atoms, 120 k-points) on 16 vCPUs, summing to 23 min.", "r²SCAN relaxation, 4 runs (spin-polarised): from 44 s (19 atoms, 180 k-points, 7 steps) to 80 s (38 atoms, 48 k-points, 6 steps) on 16 vCPUs (AMD EPYC), summing to 4.0 min.", "r²SCAN single point with band energies, 2 runs (38 atoms, 120 k-points, spin-polarised): 2.1 min (bands at 68 k-points) and 2.5 min (bands at 146 k-points) on 16 vCPUs (AMD EPYC).", "Together these used 8.6 vCPU-hours."]}}